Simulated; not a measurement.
{"formula": "C18H36La2O18S6", "space_group": "P-1", "property": "surface energy and band edges", "of": {"face": "(0 1 -1)", "termination": "H (out of CH2), with H (out of H2S) at 0.25 Å, half a plane of H at 0.46 Å, HS (out of H2S) at 0.64 Å, O at 0.73 Å, CH (out of CH2) at 0.95 Å and CO at 1.20 Å beneath it as cut"}, "method": {"name": "r²SCAN+rVV10 on a slab, with HSE06 for the band edges that are marked so", "program": "dft", "known_error": "In our tests on ten faces, ionisation energies were on average 0.4 eV off in HSE06 and 0.8 in r²SCAN, and up to 1.1 and 1.7 too low (MgO), and seven faces' affinities 0.3 and 0.4 eV off on average, and up to 0.9 and 1.2; the surface energy is untested."}, "notes": ["The band edges are the crystal's own, and leave out the face's states in the gap.", "The cut isn't flat, but goes round some atoms.", "The cut breaks 1.9 La–O (2.50 Å) bonds per nm², besides 3.7 H···O (1.77 to 1.79 Å) hydrogen bonds, for the two new faces together.", "The slab is bare and stoichiometric. A learned potential (PET-OMat) chose its cut and starting positions, from which r²SCAN+rVV10 relaxed it, with its middle held. A reconstruction may have been missed.", "The remaining notes are on the crystal's structure and ground state.", "The gap in r²SCAN+rVV10 is typically 20 to 30% too narrow, by our tests."], "caution": "The crystal's structure or ground state is in some doubt; see the notes after the results.", "values": {"surface_energy_J_per_m2": 0.3, "ionisation_energy_eV": 5.46, "electron_affinity_eV": 1.47, "ionisation_energy_hse06_eV": 6.0, "electron_affinity_hse06_eV": 0.86, "gap_at_face_eV": 3.89, "filled_surface_states_above_valence_top_eV": 0.11, "tensile_surface_stress_averaged_over_directions_N_per_m": 0.2, "outer_atoms_move_out_from_slab_middle_A": {"H": 0.06}}, "structure": {"cell": {"a": 8.07, "b": 8.529, "c": 13.413, "alpha": 103.35, "beta": 94.94, "gamma": 116.42}, "sites": [["La", "2i", 0.0405, 0.2734, 0.4967], ["H", "2i", -0.013, 0.3323, 0.9765], ["H", "2i", 0.0157, 0.265, 0.7941], ["H", "2i", 0.0521, 0.2427, 0.0707], ["H", "2i", 0.1793, 0.7022, 0.8287], ["H", "2i", 0.2055, 0.3735, 0.2278], ["H", "2i", 0.2439, 0.2894, 0.7928], ["H", "2i", 0.3217, 0.5468, 0.9878], ["H", "2i", 0.286, 0.8815, 0.7722], ["H", "2i", 0.2897, 0.9092, 0.0049], ["H", "2i", 0.2894, 0.902, 0.3334], ["H", "2i", 0.3385, 0.0908, 0.5654], ["H", "2i", 0.3565, 0.1783, 0.4342], ["H", "2i", 0.3709, 0.045, 0.2686], ["H", "2i", 0.3987, 0.4408, 0.0662], ["H", "2i", 0.4123, 0.9686, 0.6086], ["H", "2i", 0.4438, 0.5396, 0.2777], ["H", "2i", 0.4779, 0.3608, 0.5259], ["H", "2i", 0.469, 0.8865, 0.0771], ["C", "2i", 0.0229, 0.0335, 0.6946], ["C", "2i", 0.099, 0.1929, 0.7942], ["C", "2i", 0.0951, 0.3009, 0.0069], ["C", "2i", 0.2447, 0.5859, 0.3583], ["C", "2i", 0.2345, 0.6154, 0.6812], ["C", "2i", 0.2862, 0.4735, 0.0464], ["C", "2i", 0.3008, 0.5219, 0.2583], ["C", "2i", 0.2886, 0.7608, 0.785], ["C", "2i", 0.4406, 0.9763, 0.0404], ["O", "2i", 0.0211, 0.1248, 0.3016], ["O", "2i", 0.0086, 0.067, 0.6073], ["O", "2i", 0.1236, 0.612, 0.6066], ["O", "2i", 0.1742, 0.6923, 0.3656], ["O", "2i", 0.2729, 0.5219, 0.4303], ["O", "2i", 0.2898, 0.498, 0.6714], ["O", "2i", 0.2995, 0.9766, 0.5837], ["O", "2i", 0.351, 0.254, 0.5008], ["O", "2i", 0.3797, 0.0293, 0.3386], ["S", "2i", 0.0893, 0.112, 0.9083], ["S", "2i", 0.2847, 0.6342, 0.1617], ["S", "2i", 0.4793, 0.1777, 0.143]], "relaxed_in": "r²SCAN+rVV10", "starting_structure": "a measured one from the Crystallography Open Database", "slab": {"atoms": 240, "thickness_A": 22.0, "surface_cell": {"a": 8.07, "b": 13.6, "gamma": 103.3}}}, "ground_state": {"method": "r²SCAN+rVV10", "program": "dft", "energy_above_hull_meV_per_atom": 95, "magnetic_order": "none"}, "notes_on_the_results": {"notes": ["Another cut of this face gives 0.3 J/m².", "The remaining notes are on the crystal's structure and ground state.", "The crystal's relaxation moved far from the starting structure."]}, "run_times": {"this_property": ["The learned potential PET-OMat, first guess at the structure, which DFT may not use (80 atoms): 28 s on 4 vCPUs (Intel Xeon).", "The learned potential PET-OMat, screening and relaxations of candidate slabs, 6 runs: from 10 s (at most 128 atoms) to 40 min (at most 200 atoms, 11 faces) on 16 vCPUs (AMD EPYC), summing to 68 min.", "r²SCAN+rVV10 relaxation in a fixed cell, 8 runs (4 k-points, cell with vacuum): from 82 s (160 atoms, 12 steps) to 6.1 min (240 atoms, 24 steps) on 16 vCPUs, summing to 27 min.", "r²SCAN+rVV10 single point, 14 runs: from 11 s (80 atoms, 24 k-points) to 94 s (240 atoms, 6 k-points, cell with vacuum) on 16 vCPUs, summing to 9.8 min.", "r²SCAN+rVV10 single point with band energies, 6 runs: from 7 s (80 atoms, 12 k-points, bands at 1 k-point) to 5.5 min (240 atoms, 6 k-points, bands at 17 k-points, cell with vacuum) on 16 vCPUs, summing to 15 min.", "HSE06 single point with band energies (80 atoms, 12 k-points, bands at 1 k-point): 36 s on 32 vCPUs (AMD EPYC).", "HSE06 single point, 3 runs (160 atoms, 2 k-points, cell with vacuum): 81 to 98 s each on 16 vCPUs, summing to 4.5 min.", "Together these used 34 vCPU-hours.", "These runs were for 4 cuts of its faces together."]}}